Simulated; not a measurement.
{"step": "Pt(CH2CHCH2)* + O* → Pt* + CH2CH(CH2)O*", "face": "Pt(111)", "about": "Part of a network of reactions for the thermal atomic layer deposition of Pt on itself. The slab was cut from the crystal at rev-vdW-DF2's lattice (a = 3.954 Å), and is 6.8 Å thick, with its lowest 50% of atoms held. In rev-vdW-DF2's tests of this slab with Cl, CO and an adatom, a finer k-mesh than the energies' moved an energy of adsorption by up to 0.02 eV (1.5%), a wider cell (where the site was the same) by 0.03 eV (1.7%), and more held layers by 0.04 eV (2.7%), where the percentages are of those energies' mean size.", "method": "Plane-wave PAW DFT in our DFT code. rev-vdW-DF2 made the structures and vibrations, from starts that learned potentials proposed, and r²SCAN+rVV10, optB88-vdW and RPBE are single points on those structures. optB88-vdW is close kin to rev-vdW-DF2, so their agreement shows little, and RPBE has no dispersion, so it binds large fragments too weakly. A star marks what is adsorbed. Each fragment is alone in its cell on a clean face, where a film that grows is crowded and rough. Energies are electronic, with no zero-point energy unless they say so. The slab is Pt76, with its lowest 38 atoms held, in a cell of 1.29 nm² by 25 Å, with a dipole correction. Its k-mesh is 2×2 shifted for structures and 3×3 shifted for energies, which are extrapolated from a Gaussian smearing of 0.2 eV. Each energy had a search for lower electronic states. rev-vdW-DF2's also tested for a magnet, and the other methods have spin only where it found one. Wavenumbers are with the slab held still, so by the reduced mass the stretch of a bond to one of its atoms is too low, by up to about half where that atom is much the lighter. Reactants and products are each at their lowest found, and apart, from runs that aren't among those timed here. Atoms count as bonded within 1.22 times the sum of their covalent radii plus 0.1 Å, and hollows of different stacking aren't told apart.", "search": "The learned potential PET-MAD began 64 scans, and refined the lowest. Another learned potential climbed from 32 copies of the lowest tops. DFT tried 1 of the lowest paths, and a lower one may exist. Moves between sites and conformers are taken to be faster than the step. One calculator jumped between all these structures, which is the likely cause of any warning on its trajectory's energy.", "known_errors": ["Against 15 barriers of small molecules on Ru, Rh, Ir and NiAl, derived from measurements (three are those of functionals that match molecular beams, one of them RPBE), the mean absolute error was 0.41 eV (46% of the mean size) in rev-vdW-DF2, 0.50 (55%) in r²SCAN+rVV10, 0.35 (39%) in optB88-vdW and 0.16 (18%) in RPBE. On average rev-vdW-DF2 put the 7 from the gas 0.56 eV (77%) too low, the 5 splittings on the surface 0.29 eV (31%) too low and the 3 recombinations 0.28 eV (22%) too high. In rev-vdW-DF2, 29 differences between them of over 0.2 eV (0.87 on average) were 58% off, and 86% had the right sign. So rev-vdW-DF2 missed our pass mark (0.2 eV and 25%, with differences under 50% off and 85% right in sign). RPBE met it. Trends between faces are barely tested. No measured case had a halogen, a precursor or a large ligand, or was on Mo or a silicide.", "In all 26 whole reactions that were checked against tabulated enthalpies (of metal halides, carbonyls and RuO₄), all four methods put the way from the gaseous precursor to the film too far uphill, by a mean 1.6 to 1.9 eV a molecule (47% to 57% of the mean size). Their spread doesn't show this error, and how it's shared among the steps is unknown.", "A random 162 steps were searched again on PET-MAD alone, about three times as hard and from another seed. In rev-vdW-DF2 its top was over 0.1 eV lower (about 14% of a typical barrier) in 24, and that much higher in 11. Only 10 of the lower ones were converged saddles that lead to the products, and those were at most 0.5 eV lower.", "As a test of the program alone, VASP made r²SCAN+rVV10 single points on the same structures for 1099 steps of smaller fragments without spin. Its barriers differed from our DFT code's by a mean 0.004 eV (0.6% of their mean size), and by at most 0.03."], "outcome": "The top is a saddle that was converged on DFT's forces, with a negative curvature along its mode. DFT relaxations from its two sides gave the structures before and after it. Those could stop at 0.05 eV/Å, so either may be a shelf and no true minimum. It's the highest point of a path of several stages, not all of which DFT followed.", "reaction_energy_eV": {"rev-vdW-DF2": 0.63, "r²SCAN+rVV10": 0.69, "optB88-vdW": 0.62, "RPBE": 0.72, "range": "0.10 eV, 15% of their mean size (0.07 eV without RPBE)", "signs": "agree"}, "in_rev-vdW-DF2": {"apart": {"Pt(CH2CHCH2)*": "Pt to 3 Pt; C to 1 Pt", "O*": "O to 3 Pt", "Pt*": "Pt to 3 Pt", "CH2CH(CH2)O*": "C to 1 Pt (×2); O to 1 Pt"}, "along_the_path": {"before": {"eV_against_the_top_on_the_structures_mesh": -0.92, "parting_Pt1–C2_Å": 2.03, "forming_C5–O10_Å": 1.5, "bonded": "Pt to 3 Pt; C to 1 Pt; O to 3 Pt"}, "top": {"eV_against_the_top_on_the_structures_mesh": 0.0, "parting_Pt1–C2_Å": 2.33, "forming_C5–O10_Å": 1.52, "bonded": "Pt to 4 Pt; C to 1 Pt (×2); O to 3 Pt"}, "after": {"eV_against_the_top_on_the_structures_mesh": -0.05, "parting_Pt1–C2_Å": 3.13, "forming_C5–O10_Å": 1.52, "bonded": "Pt to 3 Pt; C to 1 Pt (×2); O to 3 Pt"}}, "at_the_top": {"bonds_to_the_slab_Å": {"Pt1–Pt(s)": [2.56, 2.6, 2.67, 2.94], "C2–Pt(s)": [2.19], "C7–Pt(s)": [2.09], "O10–Pt(s)": [2.08, 2.13, 2.16]}, "own_bonds_Å": {"Pt1–C2": 2.33, "Pt1–H3": 1.89, "C2–H3": 1.17, "C2–C5": 1.52, "C5–C7": 1.52, "C5–O10": 1.52}, "bader_charge_e": -0.45, "bader_charges_e": {"Pt1": 0.01, "C2": -0.15, "C5": 0.36, "C7": -0.06, "O10": -0.83}, "work_function_eV": {"clean": 5.95, "with_it": 5.01}, "d_band_centre_of_the_bonded_atoms_when_clean_eV": -2.18, "largest_move_of_a_slab_atom_Å": 0.54, "wavenumbers_cm-1": "31 87 120 135 161 215 281 331 382 426 546 619 655 705 739 845 963 1033 1050 1090 1142 1194 1276 1342 1401 2263 2959 2980 3014 3052"}}, "doubts": ["Some of these results are doubtful; see the notes after them."], "notes_on_the_results": {"doubts": ["On a rigid slab the saddle has no imaginary mode, so its lowest one is left out of the rates."]}, "run_times": ["a search for a fragment's poses with the learned potential PET-MAD (85 atoms): 400 s on 16 vCPUs (AMD EPYC).", "a search for a step's saddles with the learned potential PET-MAD (86 atoms): 4,372 s on 16 vCPUs (AMD EPYC).", "rev-vdW-DF2 search for a saddle and its ends in our DFT code, with the learned potential PET-MAD choosing the steps (86 atoms): 923 s on 16 vCPUs (Intel Xeon).", "rev-vdW-DF2 relaxation of a slab in our DFT code (76 atoms): 85 s on 16 vCPUs (Intel Xeon).", "rev-vdW-DF2 single point on a slab in our DFT code, with a search for lower electronic states, 3 runs (76 to 86 atoms): 26 to 752 s each on 16 vCPUs (AMD EPYC).", "r²SCAN+rVV10 single point on a slab in our DFT code, with a search for lower electronic states, 2 runs (76 to 86 atoms): 201 to 357 s each on 16 vCPUs (AMD EPYC).", "optB88-vdW single point on a slab in our DFT code, with a search for lower electronic states, 2 runs (76 to 86 atoms): 83 to 106 s each on 16 vCPUs (AMD EPYC).", "RPBE single point on a slab in our DFT code, with a search for lower electronic states, 2 runs (76 to 86 atoms): 60 to 88 s each on 16 vCPUs (AMD EPYC, Intel Xeon).", "searches for saddles and their ends with a learned potential, and not DFT (86 atoms): 20 s on one shared H100.", "rev-vdW-DF2 force constants of an adsorbate by finite differences in our DFT code, 2 runs (86 atoms): 611 to 1,158 s each on 16 vCPUs (AMD EPYC, Intel Xeon)."]}